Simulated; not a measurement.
{"formula": "Hf2Fe2CoIrAl2", "space_group": "P-4m2", "property": "electric field gradients and quadrupole couplings", "method": {"name": "r²SCAN", "program": "dft", "known_error": "These runs use's own PAW data, which differ from the ground state's."}, "notes": ["The gradients are for atoms at rest. Vzz is the tensor's principal value of largest size. A coupling is the size of eQVzz/h, for the isotope's tabulated quadrupole moment Q (Stone, IAEA, INDC(NDS)-0833, 2021). A site's number counts its element's sites in the structure's order.", "Spin–orbit coupling is left out, which can move the gradients at and beside Hf and Ir. In our tests it moved some heavy elements' by next to nothing, and Bi's in Bi₂Se₃ by over half.", "The remaining notes are on the crystal's structure and ground state.", "r²SCAN puts the magnetic metals Cr, Fe and Co too low in energy beside many of their compounds, so one that has been made can seem unstable, most of all where that element is among its competing phases.", "The ground state's two gaps alone don't show whether spin–orbit coupling has inverted the bands.", "In an intermetallic compound, boride, carbide or silicide of a transition metal, the gap in r²SCAN can be too wide as well as too narrow."], "caution": "Some of these results are doubtful; see the notes after them.", "values": {"sites": {"Hf": {"Vzz_1e21_V_per_m2": 6.85, "asymmetry": 0.84, "isotope": "177Hf", "quadrupole_coupling_size_MHz": 559, "highest_NQR_line_MHz": 111}, "Fe1": {"Vzz_1e21_V_per_m2": -0.66, "asymmetry": 0.0}, "Fe2": {"Vzz_1e21_V_per_m2": 0.86, "asymmetry": 0.0}, "Co": {"Vzz_1e21_V_per_m2": -0.3, "asymmetry": 0.0, "isotope": "59Co", "quadrupole_coupling_size_MHz": 3.08, "highest_NQR_line_MHz": 0.659}, "Ir": {"Vzz_1e21_V_per_m2": 1.85, "asymmetry": 0.0, "Vzz_axis": "along c", "isotope": "191Ir", "quadrupole_coupling_size_MHz": 36.5, "highest_NQR_line_MHz": 18.2}, "Al": {"Vzz_1e21_V_per_m2": 0.29, "asymmetry": 0.88, "isotope": "27Al", "quadrupole_coupling_size_MHz": 1.03, "highest_NQR_line_MHz": 0.278}}}, "structure": {"cell": {"a": 4.284, "c": 6.067}, "sites": [["Hf", "2g", 0, 0.5, 0.2402], ["Fe", "1a", 0, 0, 0], ["Fe", "1c", 0.5, 0.5, 0.5], ["Co", "1b", 0.5, 0.5, 0], ["Ir", "1d", 0, 0, 0.5], ["Al", "2g", 0, 0.5, 0.7505]], "relaxed_in": "r²SCAN", "starting_structure": "a calculated one from the Open Quantum Materials Database"}, "ground_state": {"method": "r²SCAN", "program": "dft", "energy_above_hull_meV_per_atom": 81, "magnetic_order": "none"}, "notes_on_the_results": {"notes": ["By Löwdin's projections in the DFT code, Ir's d orbitals hold 8.01 electrons, and dxy + dx²−y² − (dxz + dyz)/2 − dz² is +0.01, with z along the axis of Vzz. These counts move charge from anions to cations, so they compare only between sites with like neighbours, and to about 0.03 electron. A positive imbalance makes Vzz more positive, but uneven p orbitals, which aren't counted, often outweigh it.", "The gradient at Ir is less sure than the known error says.", "Where the asymmetry is near 1, Vzz's sign and axis say little."]}, "run_times": {"this_property": ["r²SCAN single point with electric field gradients (8 atoms, 360 k-points): 15 s on 4 vCPUs (Intel Xeon).", "r²SCAN single point (8 atoms, 360 k-points): 26 s on 4 vCPUs (AMD EPYC).", "Together these used 2.7 vCPU-minutes."]}}